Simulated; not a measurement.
{"formula": "Ba2BiInSe5", "space_group": "Cmc2_1", "property": "an insulator's gap by GW with its levels iterated, and r²SCAN's screening held", "method": {"name": "evGW₀, starting from the crystal as relaxed in r²SCAN+rVV10", "program": "VASP 6.6.1; our DFT code", "as_run": ["evGW₀, by VASP on top of our DFT code's G₀W₀, on the structure that r²SCAN+rVV10 relaxed in our DFT code, without spin–orbit coupling or phonons. The levels in G are iterated, while the orbitals and the screening stay r²SCAN's."], "by_quantity": ["band gap, least direct gap: evGW₀"], "in_general": "The quasiparticle levels are put back into the Green's function until they reproduce themselves, while the orbitals and the screening stay r²SCAN's. That suits s and p semiconductors, and fails where r²SCAN's bands are poor. Spin–orbit coupling and phonons are left out. On nine simple solids it missed measured gaps, with phonons' effect removed, by 0.1 eV on average and 0.4 at worst. Our DFT code calculates the first step and VASP the further cycles. Our own scripts extrapolate the first step in plane waves and k-points, add the cycles' change, and interpolate onto denser bands."}, "notes": ["evGW₀, by VASP on top of our DFT code's G₀W₀, on the structure that r²SCAN+rVV10 relaxed in our DFT code, without spin–orbit coupling or phonons. The levels in G are iterated, while the orbitals and the screening stay r²SCAN's."], "structure": {"cell": {"a": 4.325, "b": 19.093, "c": 13.23}, "sites": [["Ba", "4a", 0, 0.1134, 0], ["Ba", "4a", 0, 0.129, 0.3735], ["Bi", "4a", 0, 0.2163, 0.6632], ["In", "4a", 0, 0.442, 0.2438], ["Se", "4a", 0, 0.045, 0.6322], ["Se", "4a", 0, 0.2847, 0.0177], ["Se", "4a", 0, 0.3125, 0.32], ["Se", "4a", 0, 0.3585, 0.6843], ["Se", "4a", 0, 0.4957, 0.914]], "relaxed_in": "r²SCAN+rVV10", "starting_structure": "a measured one from the Crystallography Open Database"}, "values": {"band_gap_by_evGW₀_in_eV": 2.17, "least_direct_gap_by_evGW₀_in_eV": 2.48}, "notes_on_the_results": {"notes": ["Band gap by evGW₀: 2.17 eV, indirect, from a point near k = (0.26, 1, 0) to Γ. The least direct gap is 2.48 eV, at Γ. Here k is in the reciprocal axes of the conventional cell.", "Between the two edge states r²SCAN gives a gap of 1.43 eV, one step of GW from it gives 2.08 and evGW₀ gives 2.17.", "One step keeps only the share Z of the correction, 0.77 at the top and 0.79 at the bottom, and iterating the levels restores part of the rest.", "Convergence: the first step is our DFT code's, extrapolated in its k-mesh and basis, with a remainder that is fitted to higher cutoffs in small cells. What the cycles add to it is VASP's, on 3 k-points with the screening cut off at 100 eV. The numerical error is about ±0.09 eV, its largest part from the first step's extrapolations.", "Spin–orbit coupling narrows r²SCAN's gap by 0.10 eV, which isn't included."], "on_the_method": {"caveats": ["The numerical error is about ±0.09 eV, its largest part from the first step's extrapolations."], "uncertainty_of_the_calculation": {"band gap": "0.09 eV"}}}, "run_times": {"this_calculation": ["Our DFT code, G₀W₀@r²SCAN quasiparticle energies with their ground state, 3 runs (18 atoms): from 2.6 min (3 k-points, 1,479 bands, 105 eV screening cutoff) to 3.0 min (5 k-points, 1,368 bands, 100 eV screening cutoff) on 4 vCPUs, summing to 8.4 min.", "Our DFT code, G₀W₀@r²SCAN quasiparticle energies with their ground state, 2 runs (18 atoms): 92 s (10 k-points, 1,368 bands, 100 eV screening cutoff) and 4.7 min (3 k-points, 2,773 bands, 165 eV screening cutoff) on 16 vCPUs.", "Our DFT code, G₀W₀@r²SCAN quasiparticle energies with their ground state (18 atoms, 3 k-points, 5,344 bands, 260 eV screening cutoff): 3.9 min on 60 vCPUs (AMD EPYC).", "Our DFT code, r²SCAN+rVV10 single point with band energies (18 atoms, 20 k-points, bands at 3 k-points): 37 s on 4 vCPUs (Intel Xeon).", "Our DFT code, r²SCAN single point, 2 runs (18 atoms): 53 s (20 k-points) and 2.5 min (80 k-points) on 4 vCPUs (Intel Xeon).", "Our DFT code, r²SCAN single point with band energies (18 atoms, 20 k-points, bands at 48 k-points): 37 s on 16 vCPUs (AMD EPYC).", "Our DFT code, r²SCAN single point with band energies, 3 runs (18 atoms, 20 k-points): from 54 s (bands at 1 k-point) to 79 s (bands at 10 k-points) on 4 vCPUs (Intel Xeon), summing to 3.4 min.", "Our DFT code, r²SCAN+SOC single point with band energies (18 atoms, 20 k-points, with a search for the band edges over many further k-points): 2.0 min on 16 vCPUs (Intel Xeon)."]}}